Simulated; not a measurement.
{"formula": "Pd3In2", "space_group": "P6_3/mmc", "property": "relaxed structure and formation energy", "method": {"name": "r²SCAN", "program": "dft", "known_error": "On alloys and other crystals with few anions or none in our tests, it missed measured formation enthalpies by 0.05 eV per atom and volumes by 1.5% on average. Its competing phases and elements may have used any of our builds. Put on one zero, their energies agreed within 0.13 meV per atom in nine of ten, but about one magnetic run in fifty ended in another state."}, "notes": ["A learned potential took the relaxation's first steps, and DFT finished it. No distortion of lower symmetry was looked for, except any that an order of spins or orbitals brings, so the crystal may be unstable against one.", "The hull is built from a list of measured and predicted phases of these elements, in the same method. Most of those were relaxed by a learned potential and then loosely by DFT, which in a few left the potential's cell as it was.", "In our tests the cohesive energies of 22 transition metals missed by 0.4 eV per atom on average, and a compound carries its elements' errors in proportion.", "The states at the Fermi level are averaged over about 0.1 eV.", "A label such as In1 counts that element's sites, in the structure's order.", "The formation energy is relative to fcc Pd (ferromagnetic in r²SCAN, unlike the real metal; the moments lower that metal by about 10 meV per Pd atom) and tetragonal In.", "Our list of phases has no other structure of this formula, so none was compared."], "structure": {"cell": {"a": 5.626, "c": 13.597}, "sites": [["Pd", "12k", 0.1655, 0.331, 0.089], ["In", "2b", 0, 0, 0.25], ["In", "2c", "1/3", "2/3", 0.25], ["In", "4f", "1/3", "2/3", 0.5827]], "relaxed_in": "r²SCAN", "before_relaxation": {"source": "a guess, made by putting other elements into another crystal's structure, and relaxing or resizing it with learned potentials", "space_group": "P6_3/mmc", "cell": {"a": 5.623, "c": 13.59}, "sites": [["Pd", "12k", 0.1657, 0.3314, 0.0888], ["In", "2b", 0, 0, 0.25], ["In", "2c", "1/3", "2/3", 0.25], ["In", "4f", "1/3", "2/3", 0.5837]]}}, "values": {"formation_energy_eV_per_atom": -0.559, "energy_above_hull_meV_per_atom": 27, "cohesive_energy_eV_per_atom": 3.98, "band_gap_eV": 0.0, "states_at_fermi_level_per_eV_per_atom": 0.26, "unenhanced_sommerfeld_coefficient_mJ_per_K2_per_mol_of_atoms": 0.61, "density_g_per_cm3": 9.78, "volume_Å3_per_atom": 18.63, "magnetic_order": "none", "dimensions_of_bonding": 3, "is_polar": false, "nearest_neighbours_Å": {"Pd–In": 2.72}, "neighbours": {"Pd": "5 In at 2.72 to 2.85 Å and 6 Pd (2 at 2.79, 2 at 2.83 and 2 at 2.91 Å)", "In1": "6 Pd at 2.72 Å and 3 In at 3.25 Å", "In2": "6 Pd at 2.73 Å and 3 In at 3.25 Å", "In3": "9 Pd (6 at 2.81 and 3 at 2.85 Å)"}, "lowest_mixture_of_other_formulas": [{"formula": "Pd13In9", "space_group": "P-3m1", "share_of_atoms": 0.733, "formation_energy_eV_per_atom": -0.588, "structure_is_by_analogy": true}, {"formula": "Pd5In3", "space_group": "Pbam", "share_of_atoms": 0.267, "formation_energy_eV_per_atom": -0.579, "structure_is_from": "the Materials Project"}], "energy_above_that_mixture_meV_per_atom": 27}, "notes_on_the_results": {"notes": ["The relaxed crystal is itself among the listed phases, one built by analogy with a form of Pt₃In₂.", "No lower state came from starting with parallel spins.", "Its electrons could fill whole bands, but these overlap the next by at least 0.70 eV."]}, "run_times": {"relaxation_and_ground_state": ["The learned potential PET-MAD, first guess at the structure, which DFT may not use (20 atoms): 12 s on 4 vCPUs (AMD EPYC).", "r²SCAN single point, 2 runs (20 atoms): 22 s (147 k-points, light settings) and 34 s (32 k-points, spin-polarised) on 4 vCPUs (Intel Xeon).", "r²SCAN single point, 3 runs (20 atoms): from 14 s (147 k-points, spin-polarised, light settings) to 18 s (324 k-points) on 16 vCPUs (Intel Xeon), summing to 47 s.", "r²SCAN relaxation (20 atoms, 147 k-points, 5 steps): 18 s on 16 vCPUs (Intel Xeon).", "r²SCAN single point with band energies, 4 runs (20 atoms, 147 k-points): from 18 s (bands at 34 k-points) to 70 s (bands at 187 k-points) on 16 vCPUs (Intel Xeon), summing to 2.1 min.", "Together these used 56 vCPU-minutes."]}}